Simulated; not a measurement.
{"formula": "NaBiSn2Br8", "space_group": "P2/m", "property": "Mössbauer parameters", "of": {"nucleus": "119Sn"}, "method": {"name": "r²SCAN+rVV10", "program": "dft", "known_error": "In our tests its isomer shifts missed 27 measured ones by 0.12 mm/s on average, and its splittings were typically a quarter off, and too large for tin(II)."}, "notes": ["The parameters are for atoms at rest. Velocities are for the γ ray of 23.87 keV. The splitting has the sign of eQVzz, for the excited level's tabulated quadrupole moment Q of −132 mb (Stone, IAEA, INDC(NDS)-0833, 2021).", "The isomer shift is against CaSnO₃ or SnO₂, from the density at the nucleus by a straight line that is fitted to the measured shifts of 27 sites. How well it ranks similar crystals hasn't been tested.", "Spin–orbit coupling is left out, which can move the gradients at and beside Bi and Sn. In our tests it moved some heavy elements' by next to nothing, and Bi's in Bi₂Se₃ by over half.", "The remaining notes are on the crystal's structure and ground state.", "Without spin–orbit coupling, the gap in r²SCAN+rVV10 of a compound of Pb, Bi or Po can be far wider than the real one, as it is in PbTe and Bi₂Te₃.", "With spin–orbit coupling a gap in r²SCAN+rVV10 is usually too narrow, so it needn't be nearer the real one than the gap without."], "structure": {"cell": {"a": 6.684, "b": 8.534, "c": 7.075, "beta": 91.08}, "sites": [["Na", "1a", 0, 0, 0], ["Bi", "1b", 0, 0.5, 0], ["Sn", "2l", 0.5, 0.244, 0.5], ["Br", "2m", 0.2571, 0, 0.6503], ["Br", "2n", 0.2288, 0.5, 0.6629], ["Br", "4o", 0.2495, 0.2529, 0.1475]], "relaxed_in": "r²SCAN+rVV10", "starting_structure": "a calculated one from the Alexandria database"}, "values": {"sites": {"Sn": {"isomer_shift_mm_per_s": 4.16, "quadrupole_splitting_mm_per_s": 0.29, "Vzz_1e21_V_per_m2": -3.21, "asymmetry": 0.67, "Vzz_axis": "along b"}}}, "ground_state": {"method": "r²SCAN+rVV10", "program": "dft", "energy_above_hull_meV_per_atom": 37, "magnetic_order": "none"}, "notes_on_the_results": {"notes": ["By Löwdin's projections, Sn's valence shell holds 1.95 s and 1.43 p electrons, of which the p orbital along the axis of Vzz holds 0.49 electrons, and the two across it 0.47 each on average. These counts move charge from anions to cations, so they compare only between sites with like neighbours, and to about 0.03 electron. In our tests an imbalance of under 0.2 electron followed the gradient poorly. In a few test crystals an s electron was worth about +3.6 mm/s of shift, and a p electron −0.4."]}, "run_times": {"this_property": ["r²SCAN+rVV10 single point with electric field gradients (12 atoms, 96 k-points): 14 s on 16 vCPUs (Intel Xeon).", "r²SCAN+rVV10 single point (12 atoms, 96 k-points): 26 s on 16 vCPUs (Intel Xeon).", "Together these used 11 vCPU-minutes."]}}